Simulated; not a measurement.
{"formula": "ScInTe3", "space_group": "Cmc2_1", "property": "Pockels effect", "method": {"name": "r²SCAN perturbation theory for χ⁽²⁾, the Raman tensors and the Born charges, and r²SCAN+rVV10 finite displacements for the vibrations at Γ, in a clamped cell at 0 K and at low optical frequency", "program": "The DFT code, with our own scripts for combining those by Veithen, Gonze and Ghosez's formula", "known_error": "In our tests on three crystals whose gaps in r²SCAN are under 1.5 eV, CdSe's r was 0.9 times the measured one, GaAs's 1.4 times, and CuCl's had the wrong sign."}, "notes": ["r is in Voigt's notation, with x, y and z along a, b and c. Symmetry gives the entries that aren't listed, and all change sign in the inverted crystal.", "Each largest value is over all polarisations of the light and directions of the field. The field's sense, which isn't given, is the one that makes r positive, and its parts' signs follow that.", "A field E changes the refractive index n by −n³rE/2.", "A direction in square brackets is a lattice vector's.", "If spin–orbit coupling, which this response leaves out, makes the real gap narrower than r²SCAN's is without it, the electrons' response is probably larger, and if it closes or inverts the gap these values don't hold.", "The remaining notes are on the crystal's structure and ground state.", "Without spin–orbit coupling, a narrow gap in r²SCAN+rVV10 of a compound of Sb, Te, Hg or Tl can be too wide as well as too narrow.", "With spin–orbit coupling a gap in r²SCAN+rVV10 is usually too narrow, so it needn't be nearer the real one than the gap without."], "structure": {"cell": {"a": 4.281, "b": 21.829, "c": 7.065}, "sites": [["Sc", "4a", 0, 0.1675, 0], ["In", "4a", 0, 0.3809, 0.0804], ["Te", "4a", 0, 0.0582, 0.7542], ["Te", "4a", 0, 0.2683, 0.2816], ["Te", "4a", 0, 0.3964, 0.695]], "relaxed_in": "r²SCAN+rVV10", "starting_structure": "a calculated one from the Alexandria database"}, "values": {"largest_r_pm_per_V": 3.79, "largest_n3r_pm_per_V": 140, "largest_n3r_over_the_permittivity_along_the_field_pm_per_V": 7.97, "of_the_largest_r": {"light_polarised": "along [101]", "field": "at θ = 57° from z and φ = 180° from x", "electrons_part_pm_per_V": 2.25, "ions_part_pm_per_V": 1.54, "clamped_permittivity_along_the_field": 17.6, "vibrations_that_give_most": [{"frequency_cm-1": 175, "part_pm_per_V": 1.06, "kinetic_energy": "84% on Sc and 16% on Te"}, {"frequency_cm-1": 177, "part_pm_per_V": -0.86, "kinetic_energy": "38% on Te, 36% on Sc and 26% on In"}, {"frequency_cm-1": 119, "part_pm_per_V": 0.83, "kinetic_energy": "88% on Te"}]}, "of_the_largest_n3r": {"light_polarised": "at θ = 19° from z and φ = 0° from x", "field": "at θ = 36° from z and φ = 180° from x", "refractive_index": 3.344, "r_pm_per_V": 3.74, "electrons_part_pm_per_V": 2.27, "ions_part_pm_per_V": 1.47, "vibrations_that_give_most": [{"frequency_cm-1": 177, "part_pm_per_V": -1.36, "kinetic_energy": "38% on Te, 36% on Sc and 26% on In"}, {"frequency_cm-1": 119, "part_pm_per_V": 1.3, "kinetic_energy": "88% on Te"}]}, "of_the_largest_n3r_over_the_permittivity": {"light_polarised": "at θ = 25° from z and φ = 20° from x", "field": "at θ = 57° from z and φ = −135° from x", "refractive_index": 3.318, "r_pm_per_V": 3.24, "electrons_part_pm_per_V": 1.97, "ions_part_pm_per_V": 1.26, "clamped_permittivity_along_the_field": 14.8, "vibrations_that_give_most": [{"frequency_cm-1": 177, "part_pm_per_V": -0.91, "kinetic_energy": "38% on Te, 36% on Sc and 26% on In"}, {"frequency_cm-1": 119, "part_pm_per_V": 0.87, "kinetic_energy": "88% on Te"}]}, "r_pm_per_V": {"r33": 3.65, "r51": -3.6, "r23": -3.36, "r13": -2.3, "r42": -1.91}, "electrons_parts_pm_per_V": {"r33": 2.29, "r51": -2.31, "r23": -1.96, "r13": -2.57, "r42": -1.31}, "ions_parts_pm_per_V": {"r33": 1.36, "r51": -1.29, "r23": -1.4, "r13": 0.27, "r42": -0.6}, "refractive_indices_for_light_polarised": {"along a": 3.184, "along b": 2.746, "along c": 3.364}}, "ground_state": {"method": "r²SCAN+rVV10", "program": "dft", "energy_above_hull_meV_per_atom": 18, "magnetic_order": "none"}, "notes_on_the_results": {"notes": ["The electrons' response keeps r²SCAN's own gap, which is about 0.8 eV on its k-mesh, though a mesh can miss the band edges. The cell is clamped, as above its acoustic resonances, so the part that a piezoelectric strain adds is left out."]}, "run_times": {"this_property": ["r²SCAN DFPT Raman tensors and χ⁽²⁾ with their ground state (10 atoms, 36 k-points, 288-point k-mesh for the density and further k-points of its own for the field's response): 20 min on 16 vCPUs (AMD EPYC).", "r²SCAN+rVV10 finite-difference Γ-point phonons with their ground state (10 atoms, 60 k-points): 2.7 min on 16 vCPUs (Intel Xeon).", "r²SCAN DFPT permittivity and Born charges with their ground state (10 atoms, 60 k-points, 630-point k-mesh for the density and further k-points of its own for the field's response): 88 s on 16 vCPUs (AMD EPYC).", "Together these used 6.4 vCPU-hours."]}}